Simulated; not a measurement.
{"formula": "C24H24MnN6O4", "space_group": "P-1", "property": "refractive index and optical absorption", "method": {"name": "r²SCAN+rVV10 by independent particles, moved to HSE06's gap, without excitons, local fields, phonons or spin–orbit coupling", "program": "dft", "known_error": "We have no test on magnets, and in our tests on 54 other crystals with direct gaps over 1.2 eV, it missed the refractive index measured below the gap by 3% on average."}, "notes": ["In a magnet one shift for all transitions is crude, and those within an ion's own shell, which colour many such crystals, are missing.", "The onsets share the error of HSE06's gap. In our tests on eight chalcogenides of divalent manganese, HSE06 missed the measured gap by 0.3 eV on average, and was about 1 eV too narrow in the one oxide.", "The remaining notes are on the crystal's structure and ground state.", "Without a U, the gap in r²SCAN+rVV10 of a compound with moments on an open d shell can be several times too narrow.", "r²SCAN+rVV10 can choose the wrong magnetic order, or give one to a crystal that really has none."], "caution": "The crystal's structure or ground state is in some doubt; see the notes after the results.", "structure": {"cell": {"a": 5.023, "b": 9.299, "c": 11.549, "alpha": 93.69, "beta": 93.23, "gamma": 104.06}, "sites": [["N", "2i", 0.1133, 0.0847, 0.8282], ["N", "2i", 0.1126, 0.197, 0.6688], ["N", "2i", 0.3138, 0.1232, 0.6601], ["H", "2i", -0.0664, 0.2035, 0.5036], ["H", "2i", 0.0197, 0.4335, 0.3357], ["H", "2i", 0.1142, 0.6637, 0.3909], ["H", "2i", 0.1715, 0.7814, 0.2047], ["H", "2i", 0.1441, 0.5927, 0.0986], ["H", "2i", 0.2137, 0.3432, 0.1341], ["H", "2i", 0.1954, 0.4985, 0.7612], ["H", "2i", 0.2812, 0.6864, 0.7333], ["H", "2i", 0.2986, 0.1986, 0.2912], ["H", "2i", 0.1864, 0.1242, 0.4221], ["H", "2i", 0.443, 0.989, 0.7835], ["H", "2i", 0.4709, 0.8506, 0.6077], ["Mn", "1a", 0, 0, 0], ["C", "2i", -0.0048, 0.1729, 0.7689], ["C", "2i", 0.0383, 0.2824, 0.5754], ["C", "2i", 0.1953, 0.5746, 0.6929], ["C", "2i", 0.2822, 0.3938, 0.5367], ["C", "2i", 0.3033, 0.5526, 0.0574], ["C", "2i", 0.3061, 0.057, 0.7583], ["C", "2i", 0.3394, 0.4128, 0.0761], ["C", "2i", 0.3548, 0.5377, 0.5934], ["C", "2i", 0.3538, 0.1993, 0.3843], ["C", "2i", 0.4203, 0.7906, 0.9582], ["C", "2i", 0.4261, 0.3542, 0.4439], ["C", "2i", 0.4633, 0.6411, 0.9814], ["O", "2i", 0.1943, 0.8166, 0.9824], ["O", "2i", 0.3884, 0.1204, 0.0868]], "relaxed_in": "r²SCAN+rVV10", "starting_structure": "a measured one from the Crystallography Open Database"}, "values": {"refractive_index_at_long_wavelengths": 1.74, "electronic_permittivity": 3.04, "refractive_index_at_589_nm": 1.78, "refractive_index_at_589_nm_by_polarisation": {"at 45° from c": 1.62, "at 10° from b": 1.84, "at 44° from a": 1.87}, "birefringence_at_long_wavelengths": 0.232, "birefringence_at_589_nm": 0.251, "abbe_number": 27, "onset_of_direct_absorption_at_1_per_μm_eV": 3.46, "onset_above_band_gap_eV": 0.0, "onset_of_direct_absorption_at_10_per_μm_eV": 3.6, "direct_absorption_at_589_nm_per_μm": 0, "efficiency_of_an_ideal_solar_cell_0.5_μm_thick_by_direct_absorption_percent": 1.3}, "ground_state": {"method": "r²SCAN+rVV10", "program": "dft", "energy_above_hull_meV_per_atom": 184, "magnetic_order": "antiferromagnetic"}, "notes_on_the_results": {"notes": ["Every transition is moved up by 1.61 eV, which makes the least direct gap 3.46 eV, as in HSE06. That is also its band gap, to within 0.02 eV.", "The transition across r²SCAN+rVV10's least direct gap is weak: its Kane energy 2|p|²/m is 0.05 eV, as a mean over polarisations. The first transition at that point whose mean Kane energy is 1 eV or more lies 2.40 eV higher.", "Some polarisation reaches 1 per μm at 3.46 eV, and at 5.37 eV all of them do, a spread of 1.92 eV. The first polarisation lies at 29° from b and the last nearly perpendicular to the ab plane, 88° apart. In between, the strongest absorption falls back to 0.08 per μm, at 3.99 eV.", "Up to 10 eV, the mean ε₂, smoothed by 0.1 eV, has 5 peaks, of which the lowest in energy and the most prominent are 0.61 at 3.6 eV, 3.2 at 6.1 eV, 2.7 at 7.0 eV and 2.1 at 8.3 eV.", "The remaining notes are on the crystal's structure and ground state.", "Its volume ends 6% smaller than in the measured structure from which it began."]}, "run_times": {"this_property": ["HSE06 single point with band energies (118 atoms, 6 k-points, bands at 6 k-points, spin-polarised): 1.8 min on 32 vCPUs (AMD EPYC).", "r²SCAN+rVV10 single point with independent-particle optics (118 atoms, 48 k-points, 275 empty bands, k·p interpolation between the k-points, spin-polarised): 1.8 h on 32 vCPUs (AMD EPYC).", "r²SCAN+rVV10 single point with independent-particle optics (118 atoms, 48 k-points, 1 k-point for the optics, 158 empty bands, spin-polarised): 3.4 min on 16 vCPUs (AMD EPYC).", "Together these used 60 vCPU-hours."]}}